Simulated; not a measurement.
{"material": "amorphous Ti₅₃Nb₄₇ oxide", "family": "optical oxide films and glasses", "design": {"base": "Ti", "second": "Nb", "second_percent": 47, "third": null, "third_percent": 0, "fourth": null, "fourth_percent": 0}, "nominal_atomic_percent": {"Nb": 14.53, "O": 69.09, "Ti": 16.38}, "method": "One cell of this glass, which learned potentials quenched from the melt and DFT then relaxed. One cell's values scatter about the glass's. Springs kept the hot anions from pairing. So fast a quench leaves more disorder than a real glass has, and the composition may really crystallise or unmix. VASP then calculated the cells in r²SCAN+rVV10 at one k-point, without spin. A cell counts as relaxed if no force is over 0.15 eV/Å. A learned potential proposes how the ions follow a strain or a field, and directions in which it slides are pinned. That can leave one cell's modulus a fifth too high. The moduli are Voigt's averages, an upper bound. Neighbours are counted within 1.32 times the cation's usual distance to its three nearest anions, and their means are over the cations. The mean bond length averages each kind of bond's median. The formation energy is from the elements' crystals and molecules, whose runs had their own cutoff and k-meshes, with no correction. The electrons' responses are plain r²SCAN's. The spectrum is of independent electrons on a finer mesh, with the empty bands raised by HSE06's shift. Tauc's line is fitted where α is 30,000 to 200,000 per cm, and no gap is given where it ends well below the cells' lowest transitions. The index is at 633 nm, from ε∞ in a finite field, with that spectrum's dispersion.", "check_against_measurements": {"summary": "Against measurements on dense films and bulk glasses of oxides and oxynitrides, this method's mean error, and its root-mean-square error in a change, were: density 1% low and 5% (45 cases); Young's modulus 18% low and 21% (29 cases); index 1% high and 3% (34 cases); dielectric constant κ 3% low and 37% (76 cases); Tauc gap 13% low and 23% (31 cases, and 1 with no value). Over amorphous materials of all sorts, they were 1% high and 2% for 50 bond lengths, and 1% high and 13% for 53 coordination numbers. No formation energy or thermal conductivity was compared.", "properties": {"density": {"bar": "met", "least_change_taken_as_resolved": "12%"}, "Young's modulus": {"bar": "missed, with an error in a change of 21% (23% among films), against a bar of 11% and 64% for predicting no change", "least_change_taken_as_resolved": "26%"}, "refractive index": {"bar": "missed, with an error in a change of 4.1% among films, against a bar of 3.5% and 19% for predicting no change", "least_change_taken_as_resolved": "7%"}, "dielectric constant κ": {"bar": "missed, with an error in a change of 37% (45% among films), against a bar of 15% and 90% for predicting no change", "least_change_taken_as_resolved": "57%"}, "Tauc gap": {"bar": "missed, with an error in a change of 23%, against a bar of 9% and 39% for predicting no change", "least_change_taken_as_resolved": "26%"}, "mean bond length": {"bar": "missed, with an error in a change of 2.7% among films, against a bar of 2% and 22% for predicting no change", "least_change_taken_as_resolved": "4%"}, "mean coordination number": {"bar": "missed, with an error in a change of 13% (15% among films), against a bar of 10% and 69% for predicting no change", "least_change_taken_as_resolved": "17%"}}}, "atoms_in_the_cell": {"Nb": 14, "O": 67, "Ti": 16}, "density_g_per_cm3": 4.275, "youngs_modulus_gpa": 90.748, "mean_coordination": 5.567, "mean_bond_length_angstrom": 1.941, "formation_energy_ev_per_atom": -3.063, "static_dielectric_constant": 27.478, "refractive_index": 2.328, "tauc_gap_ev": 4.057, "bulk_modulus_gpa": 85.882, "shear_modulus_gpa": 34.273, "electronic_dielectric_constant": 5.112, "hse06_gap_between_levels_at_gamma_ev": 4.071, "failures": [], "structure_from_the_learned_potential": {"cubic_cell_side_angstrom": 10.696, "positions_angstrom": {"Nb": [[8.817, 10.126, 9.696], [2.668, 6.259, 0.762], [5.325, 2.122, 2.904], [5.296, 2.524, 6.895], [3.343, 10.021, 5.222], [7.895, 4.509, 2.303], [9.788, 1.478, 3.204], [7.967, 3.041, 9.68], [10.039, 7.386, 3.293], [5.233, 8.763, 10.446], [4.597, 1.436, 9.923], [1.437, 3.061, 0.477], [1.272, 0.899, 7.089], [10.472, 3.98, 7.972]], "O": [[6.453, 2.206, 8.897], [3.621, 2.781, 6.181], [6.048, 6.926, 5.885], [1.204, 6.597, 10.422], [8.807, 1.232, 9.991], [1.598, 0.903, 8.918], [8.031, 9.312, 0.451], [3.745, 10.403, 10.081], [10.611, 9.062, 4.305], [4.203, 6.244, 7.934], [3.031, 2.092, 0.177], [9.04, 2.82, 7.968], [9.123, 4.639, 9.551], [5.828, 4.374, 7.066], [4.287, 5.346, 4.657], [5.737, 9.508, 1.37], [7.078, 5.737, 3.896], [0.381, 8.026, 1.959], [4.561, 0.894, 7.926], [7.997, 3.205, 0.885], [9.871, 4.731, 6.038], [5.893, 3.026, 4.977], [8.904, 3.224, 3.45], [3.683, 7.867, 0.321], [5.081, 9.542, 6.073], [3.268, 7.753, 5.581], [8.871, 0.251, 2.132], [6.383, 7.343, 10.146], [1.797, 4.565, 1.478], [7.948, 5.825, 1.05], [0.907, 3.657, 9.469], [7.879, 9.831, 8.102], [2.888, 6.648, 2.68], [2.724, 9.356, 3.605], [10.159, 8.266, 7.175], [6.602, 4.664, 9.643], [4.597, 0.615, 4.397], [9.347, 0.628, 4.776], [8.29, 8.14, 2.857], [3.507, 2.669, 3.208], [8.918, 7.203, 5.113], [4.241, 3.173, 8.79], [7.768, 9.347, 5.488], [0.777, 0.586, 3.072], [1.936, 4.613, 4.928], [8.035, 6.354, 7.817], [6.767, 0.761, 3.273], [10.34, 0.134, 7.004], [6.078, 10.597, 9.738], [6.546, 0.94, 6.422], [9.333, 7.425, 9.831], [0.603, 2.858, 4.085], [1.698, 10.052, 0.934], [0.723, 6.515, 4.437], [1.974, 8.46, 8.91], [0.064, 2.284, 1.307], [6.162, 8.961, 3.719], [0.925, 2.798, 6.944], [5.338, 1.668, 1.091], [2.13, 0.993, 5.228], [2.374, 9.962, 6.831], [0.163, 5.962, 7.977], [6.078, 3.788, 2.563], [9.701, 5.485, 2.989], [3.9, 5.223, 10.523], [10.619, 9.581, 9.645], [5.14, 8.739, 8.328]], "Ti": [[9.419, 6.583, 6.799], [2.444, 2.813, 4.673], [6.345, 10.567, 4.861], [1.227, 9.66, 2.604], [2.688, 6.34, 4.416], [0.012, 4.581, 4.412], [9.588, 9.591, 5.761], [1.894, 9.999, 9.853], [6.055, 10.333, 7.872], [7.418, 9.717, 2.152], [7.149, 7.63, 4.507], [5.883, 4.91, 5.154], [7.98, 6.265, 9.817], [4.633, 7.599, 6.887], [0.344, 7.62, 9.017], [4.917, 4.863, 8.987]]}}, "structure_relaxed_by_dft": {"cubic_cell_side_angstrom": 10.682, "positions_angstrom": {"Nb": [[8.817, 10.092, 9.662], [2.653, 6.252, 0.782], [5.329, 2.147, 2.886], [5.318, 2.51, 6.892], [3.328, 10.007, 5.211], [7.9, 4.524, 2.299], [9.777, 1.486, 3.216], [7.972, 3.038, 9.669], [10.025, 7.388, 3.314], [5.208, 8.759, 10.444], [4.608, 1.438, 9.914], [1.438, 3.027, 0.491], [1.283, 0.914, 7.076], [10.467, 3.98, 7.969]], "O": [[6.451, 2.208, 8.867], [3.635, 2.76, 6.173], [6.034, 6.928, 5.872], [1.185, 6.599, 10.424], [8.805, 1.211, 9.959], [1.638, 0.904, 8.904], [8.023, 9.295, 0.438], [3.761, 10.373, 10.07], [10.565, 9.051, 4.333], [4.208, 6.209, 7.918], [3.045, 2.077, 0.184], [9.034, 2.815, 7.954], [9.112, 4.646, 9.539], [5.858, 4.355, 7.042], [4.269, 5.33, 4.662], [5.721, 9.509, 1.368], [7.05, 5.729, 3.875], [0.38, 8.023, 1.967], [4.558, 0.887, 7.922], [8.009, 3.205, 0.883], [9.852, 4.716, 6.031], [5.894, 3.023, 4.946], [8.882, 3.226, 3.455], [3.644, 7.861, 0.322], [5.069, 9.534, 6.072], [3.251, 7.737, 5.591], [8.873, 0.228, 2.14], [6.359, 7.326, 10.137], [1.779, 4.544, 1.472], [7.965, 5.837, 1.038], [0.887, 3.62, 9.474], [7.876, 9.797, 8.059], [2.874, 6.634, 2.691], [2.709, 9.318, 3.599], [10.135, 8.265, 7.15], [6.609, 4.661, 9.63], [4.585, 0.605, 4.375], [9.331, 0.649, 4.794], [8.267, 8.125, 2.846], [3.51, 2.677, 3.206], [8.879, 7.154, 5.097], [4.243, 3.173, 8.783], [7.742, 9.329, 5.464], [0.77, 0.575, 3.098], [1.912, 4.608, 4.933], [8.002, 6.35, 7.795], [6.761, 0.79, 3.272], [10.327, 0.157, 7.034], [6.092, 10.575, 9.714], [6.533, 0.944, 6.409], [9.297, 7.462, 9.768], [0.6, 2.848, 4.082], [1.711, 10.073, 0.93], [0.713, 6.515, 4.446], [1.98, 8.442, 8.867], [0.053, 2.267, 1.332], [6.126, 8.963, 3.712], [0.949, 2.813, 6.935], [5.366, 1.676, 1.064], [2.121, 0.988, 5.213], [2.381, 9.954, 6.83], [0.173, 5.956, 7.956], [6.074, 3.802, 2.523], [9.692, 5.48, 2.98], [3.904, 5.215, 10.542], [10.628, 9.569, 9.64], [5.134, 8.712, 8.325]], "Ti": [[9.394, 6.581, 6.787], [2.455, 2.817, 4.68], [6.323, 10.554, 4.834], [1.228, 9.654, 2.584], [2.676, 6.325, 4.433], [10.678, 4.566, 4.411], [9.555, 9.607, 5.79], [1.916, 9.982, 9.828], [6.052, 10.301, 7.846], [7.428, 9.708, 2.135], [7.12, 7.624, 4.49], [5.875, 4.892, 5.151], [7.951, 6.277, 9.803], [4.62, 7.584, 6.886], [0.355, 7.603, 9.011], [4.907, 4.859, 9.007]]}}, "run_times": ["melt and quench on the learned potential PET-MAD-S 1.6 (with VASP's single points, to correct its pressure), 6 runs (97 atoms): 6,714 to 12,232 s each on 4 vCPUs (AMD EPYC).", "r²SCAN+rVV10 relaxation in VASP, 6 runs (97 atoms): 316 to 1,479 s each on 16 vCPUs (AMD EPYC, Intel Xeon).", "r²SCAN response to a field in VASP, 4 runs (97 atoms): 2,113 to 3,486 s each on 16 vCPUs (AMD EPYC).", "r²SCAN+rVV10 force constants in VASP, 4 runs (97 atoms): 880 to 1,146 s each on 16 vCPUs (AMD EPYC, Intel Xeon).", "r²SCAN+rVV10 elastic constants in VASP, 6 runs (97 atoms): 1,060 to 1,784 s each on 16 vCPUs (AMD EPYC, Intel Xeon).", "HSE06 levels in VASP, 4 runs (97 atoms): 226 to 366 s each on 16 vCPUs (AMD EPYC).", "r²SCAN optical spectrum in VASP, 4 runs (97 atoms): 661 to 990 s each on 16 vCPUs (AMD EPYC)."]}